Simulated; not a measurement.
{"formula": "LaRuAl4Ge2", "space_group": "P4/mmm", "property": "electric field gradients and quadrupole couplings", "method": {"name": "r²SCAN", "program": "dft", "known_error": "In our tests on 74 crystals, 83 quadrupole couplings of various elements lay typically 10% from the measured ones, and within 25% four times in five, though small ones can be far off."}, "notes": ["The gradients are for atoms at rest. Vzz is the tensor's principal value of largest size. A coupling is the size of eQVzz/h, for the isotope's tabulated quadrupole moment Q (Stone, IAEA, INDC(NDS)-0833, 2021)."], "caution": "Some of these results are doubtful; see the notes after them.", "structure": {"cell": {"a": 4.232, "c": 8.409}, "sites": [["La", "1a", 0, 0, 0], ["Ru", "1b", 0, 0, 0.5], ["Al", "4i", 0, 0.5, 0.3409], ["Ge", "2h", 0.5, 0.5, 0.1467]], "relaxed_in": "r²SCAN", "starting_structure": "a calculated one, made by putting other elements into a structure from the Materials Project or the Crystallography Open Database and relaxing it with the learned potential PET-OMat"}, "values": {"sites": {"La": {"Vzz_1e21_V_per_m2": 6.28, "asymmetry": 0.0, "isotope": "139La", "quadrupole_coupling_size_MHz": 31.3, "highest_NQR_line_MHz": 6.7}, "Ru": {"Vzz_1e21_V_per_m2": -1.13, "asymmetry": 0.0, "isotope": "101Ru", "quadrupole_coupling_size_MHz": 12.5, "highest_NQR_line_MHz": 3.76}, "Al": {"Vzz_1e21_V_per_m2": -3.1, "asymmetry": 0.93, "Vzz_axis": "at right angles to c", "isotope": "27Al", "quadrupole_coupling_size_MHz": 11.0, "highest_NQR_line_MHz": 2.93}, "Ge": {"Vzz_1e21_V_per_m2": 6.07, "asymmetry": 0.0, "isotope": "73Ge", "quadrupole_coupling_size_MHz": 28.8, "highest_NQR_line_MHz": 4.8}}}, "ground_state": {"method": "r²SCAN", "program": "dft", "energy_above_hull_meV_per_atom": 32, "magnetic_order": "none"}, "notes_on_the_results": {"notes": ["By Löwdin's projections, Al's p orbital along the axis of Vzz holds 0.75 electrons, and the two across it 0.61 each on average. These counts move charge from anions to cations, so they compare only between sites with like neighbours, and to about 0.03 electron. In our tests an imbalance of under 0.2 electron followed the gradient poorly.", "At La, Ru and Ge, a coarser mesh of k-points may change the gradient by up to a quarter, or by 0.04 × 10²¹ V/m² where it is small.", "Where the asymmetry is near 1, Vzz's sign and axis say little."]}, "run_times": {"this_property": ["r²SCAN single point with electric field gradients (8 atoms, 2,700 k-points): 11 s on 16 vCPUs (Intel Xeon).", "r²SCAN single point with electric field gradients (8 atoms, 1,210 k-points): 17 s on 4 vCPUs (AMD EPYC).", "r²SCAN single point (8 atoms, 576 k-points): 15 s on 4 vCPUs (AMD EPYC).", "Together these used 5.1 vCPU-minutes."]}}